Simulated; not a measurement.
{"formula": "TmAgSe2", "space_group": "P2_12_12_1", "property": "electronic permittivity and Born charges", "method": {"name": "HSE06 perturbation theory, with the ions held, on the structure from r²SCAN", "program": "our DFT code", "known_error": "In our tests of HSE06 on 19 crystals without moments, the electronic permittivity was typically 2% from the measured one, and at worst 35% too low, but no tested crystal had 4f in the core."}, "notes": ["The indices and the reflectance, at normal incidence, hold well below the gap and above the vibrations, and the polarisability is by Clausius and Mossotti's relation. A single permittivity is a mean over directions, and the single index and the reflectance follow from the mean electronic permittivity. The principal indices are listed lowest first, and the birefringence is their spread.", "Tensors have x along a and y in the plane of a and b, and a Born tensor is that of the atom at its site's listed position, with a row for each direction of the field. An element's sites are numbered in the structure's order.", "The structure's stability wasn't tested in HSE06.", "The remaining notes are on the crystal's structure and ground state.", "Tm is calculated as trivalent, with its 4f electrons held in the core, so their moment and levels are left out. Its PAW file is pslibrary's, regenerated with an added f projector that was set by agreement with VASP.", "Tm's empty 4f level may really lie below the conduction band, and narrow the gap.", "r²SCAN puts Cu's and Ag's filled d levels too high, so such a compound's gap is typically 0.6 to 1.1 eV too narrow, and can close."], "caution": "Some of these results are doubtful; see the notes after them.", "structure": {"cell": {"a": 4.169, "b": 6.803, "c": 13.614}, "sites": [["Ag", "4a", 0.0122, 0.208, 0.3761], ["Tm", "4a", 0.2275, 0.7098, 0.3715], ["Se", "4a", 0.2271, 0.585, 0.7258], ["Se", "4a", 0.2324, 0.9846, 0.5276]], "relaxed_in": "r²SCAN", "starting_structure": "a calculated one from the Materials Project"}, "values": {"electronic_permittivity": 7.21, "refractive_index": 2.68, "principal_refractive_indices": [2.61, 2.719, 2.723], "birefringence": 0.113, "reflectance_below_the_gap": 0.209, "electronic_polarisability_Å3_per_formula_unit": 15.5, "electronic_permittivity_tensor": [[6.81, 0, 0], [0, 7.41, 0], [0, 0, 7.39]], "born_charges_e": [{"site": "Ag", "mean": 1.19, "tensor": [[0.9, -0.07, -0.02], [-0.05, 1.33, 0.03], [-0.07, -0.08, 1.36]]}, {"site": "Tm", "mean": 4.02, "tensor": [[4.3, 0.28, 0.07], [-0.04, 3.69, 0.25], [-0.11, 0.27, 4.06]]}, {"site": "Se1", "mean": -2.62, "tensor": [[-2.59, 0.11, -0.07], [0.13, -2.65, 0.95], [-0.13, 0.95, -2.62]]}, {"site": "Se2", "mean": -2.59, "tensor": [[-2.61, 0, -0.28], [-0.01, -2.37, -0.09], [-0.22, -0.12, -2.8]]}]}, "ground_state": {"method": "r²SCAN", "program": "our DFT code", "energy_above_hull_meV_per_atom": 5, "magnetic_order_without_4f_moments": "none"}, "notes_on_the_results": {"notes": ["The field's k-mesh was a little too coarse. So HSE06's response is corrected by two thirds of the change that r²SCAN shows from that mesh to a converged one, since HSE06's electronic permittivity changed by about that share in our tests. Uncorrected, the mean electronic permittivity is 7.12.", "The remaining notes are on the crystal's structure and ground state.", "The crystal lies 5 meV per atom above another structure of this formula, one built by analogy with a form of TmAgTe₂, in space group P-42_1m."]}, "run_times": {"this_property": ["Our DFT code, HSE06 single point (16 atoms, 12 k-points): 2.2 min on 16 vCPUs (Intel Xeon).", "Our DFT code, HSE06 DFPT permittivity and Born charges with their ground state (16 atoms, 12 k-points): 18 min on 16 vCPUs (Intel Xeon).", "Our DFT code, HSE06 DFPT permittivity and Born charges with their ground state (16 atoms, 40 k-points): 22 min on 32 vCPUs (AMD EPYC).", "Our DFT code, r²SCAN DFPT permittivity and Born charges with their ground state, 3 runs (16 atoms): from 1.7 min (12 k-points) to 12 min (48 k-points, 960-point k-mesh for the field's response in a reduced basis) on 16 vCPUs (Intel Xeon), summing to 19 min.", "Together these used 22 vCPU-hours."]}}